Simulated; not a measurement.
{"formula": "AmSb5O12", "space_group": "R-3m", "property": "effective masses", "method": {"name": "r²SCAN without spin–orbit coupling or phonons, as the bare bands' conductivity masses, averaged over each edge's carriers at 300 K", "program": "The DFT code and BoltzTraP2 26.3.1"}, "notes": ["A carrier's mass is the harmonic mean over directions.", "The distance to the next band is the least at one k-point, among the states within 0.1 eV of the edge.", "The masses are averaged over magnetic domains.", "A density-of-states mass is that of one band with both spins which would hold as many carriers.", "The moments are held in their order, which a real crystal may have lost at 300 K. Another order, even of nearly the same energy, can halve or double a heavy mass.", "In reality an actinide's 5f bands are much changed by spin–orbit coupling and by correlation, which are left out, so the figures for any edge that is made of them are only a rough guide.", "Coordinates of k are in the reciprocal axes of the conventional cell.", "The remaining notes are on the crystal's structure and ground state.", "Nearly all the compounds of Am from which the hull is built are copies of like elements' compounds, so a missing competing phase is likelier than usual.", "A partly filled 5f shell has several states in r²SCAN, and a calculation can end in one that is up to 0.1 eV per atom above the lowest, with another gap and another ranking of the magnetic orders. In our tests against measurement, r²SCAN bound trivalent americium too weakly, by about 0.8 eV for each Am atom, and tetravalent by 0.4. So it can make americium divalent where it really isn't.", "The ground state's moments on americium are the spins alone, without the orbital moments that spin–orbit coupling brings. In trivalent americium, the usual kind, the orbital moment cancels the spin, so americium may really have no moment.", "r²SCAN puts the filled 5f levels of americium too high and the empty ones too low, so the real gap may be much wider than r²SCAN's, as it was by 1.5 to 2 eV in our tests of three dioxides.", "With spin–orbit coupling a gap in r²SCAN is usually too narrow, so it needn't be nearer the real one than the gap without.", "r²SCAN can choose the wrong magnetic order, or give one to a crystal that really has none."], "caution": "Some of these results are doubtful; see the notes after them.", "structure": {"cell": {"a": 7.304, "c": 16.26}, "sites": [["Am", "3a", 0, 0, 0], ["Sb", "6c", 0, 0, 0.3505], ["Sb", "9d", 0.5, 0, 0.5], ["O", "18h", 0.1242, 0.8758, 0.1322], ["O", "18h", 0.1316, 0.8684, 0.7151]], "relaxed_in": "r²SCAN", "starting_structure": "a guess, made by putting other elements into another crystal's structure, with its cell estimated from like compounds, by learned potentials and a fit to DFT's volumes"}, "values": {"electron_mass_mₑ": 25, "electron_masses_by_direction_mₑ": {"in the ab plane": 26, "along c": 22}, "electron_density_of_states_mass_mₑ": 11, "effective_density_of_conduction_states_at_300_K_per_cm3": 8.9e+20, "conduction_bottom_at": "near k = (0.23, 0.23, 0)", "distance_to_the_next_conduction_band_of_its_spin_eV": 1.76, "distance_to_the_conduction_bottom_of_the_other_spin_eV": 1.85, "hole_mass_mₑ": 29, "hole_masses_by_direction_mₑ": {"in the ab plane": 31, "along c": 25}, "hole_density_of_states_mass_mₑ": 13, "effective_density_of_valence_states_at_300_K_per_cm3": 1.2e+21, "valence_top_at": "zone-boundary point k = (0, 0, 1.5)", "distance_to_the_next_valence_band_of_its_spin_eV": 0.03, "distance_to_the_valence_top_of_the_other_spin_eV": 1.42}, "ground_state": {"method": "r²SCAN", "program": "dft", "energy_above_hull_meV_per_atom": 11, "magnetic_order": "ferromagnetic", "kind_of_order_is_decided_in_this_method": false}, "notes_on_the_results": {"notes": ["HSE06 puts the valence top at zone-boundary point k = (0, 0.5, 1), so the holes' masses may differ from these.", "The gap of these bands, 0.60 eV, is well under HSE06's, 3.32, so their edges may be other states than the real ones, or have other shapes.", "The remaining notes are on the crystal's structure and ground state.", "The magnetic order is undecided, since the lowest states are too close to rank with confidence.", "A distortion to a lower symmetry strains the crystal by up to 0.3% and shifts atoms by up to 0.05 Å, which is averaged out in the structure that is given."], "on_the_method": {"known_error": "We have no test on magnets or on bands as narrow as its electrons' and holes', whose masses depend strongly on the functional, and whose real carriers often hop as small polarons."}}, "run_times": {"this_property": ["r²SCAN single point with band energies, 5 runs (18 atoms, 150 k-points, spin-polarised): from 43 s to 97 s (both of those: bands at 320 k-points) on 16 vCPUs, summing to 6.0 min.", "BoltzTraP2, band interpolation and Boltzmann transport (18 atoms, 4 bands, 259 irreducible k-points): 3 s on 4 vCPUs (AMD EPYC).", "Together these used 95 vCPU-minutes."]}}